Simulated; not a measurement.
{"formula": "BeGeAs2", "space_group": "I-42d", "property": "point defect", "of": {"defect": "Be vacancy"}, "method": {"name": "r²SCAN supercell at one k-point, searched from several starting structures in PBEsol, corrected for its size, and set against HSE06's band edges", "program": "VASP 6.6.1, with our DFT code for the band edges and the permittivity, and pydefect 0.10.1 for the correction", "known_error": "This sort of defect wasn't checked systematically, but donors' levels deeper than 0.1 eV were 0.4 eV from measured ones on average, and anion vacancies' 0.6 eV; formation energies were 0.5 eV off for Schottky and Frenkel pairs, nearly all in halides, and a like calculation of neutral oxygen vacancies was 0.8 eV off."}, "notes": ["Charges from +4 to −2 were calculated, in a supercell of 48 atoms whose images lie 10.1 Å apart. There, at one mean-value k-point, away from Γ, VASP relaxed 33 defect structures with PBEsol, and then, with r²SCAN, the best at each charge that the defect held. A relaxation stops, often at its first step in the second functional, once it is predicted to gain under 4 meV more in the first or 8 meV in the second, and that gain is counted. One that runs out of steps may have up to 50 meV left. The size correction (after Kumagai and Oba) uses a static permittivity of 12.1 to 12.3 by axis.", "At a charge of 0 or above, the vacancy's holes can bond the anions around it in many ways. So further starting structures brought those anions together, or moved one towards the empty site. The most promising new structures, if any, were also relaxed in r²SCAN, and count where it finds them clearly lower. A still lower one isn't ruled out.", "Only the nearest neighbours are listed, so longer bonds may be left out."], "caution": "Some of these results are doubtful; see the notes after them.", "values": {"host_band_gap_eV": 1.3, "stable_charges": [0, -1, -2], "further_charges_may_be_stable": true, "transition_levels": [{"charges": "0/-1", "above_valence_band_eV": null, "below_conduction_band_eV": null}, {"charges": "-1/-2", "above_valence_band_eV": 0.59, "below_conduction_band_eV": 0.71}], "formation_energy_with_fermi_level_at_valence_band_top_eV": {"+2": 2.53, "0": null, "-1": 2.26, "-2": 2.85}, "formation_energy_with_fermi_level_in_mid_gap_eV": 1.56, "growth_for_these_energies": {"favours_the_defect": "most", "chemical_potentials_from_elements_at_0_K_eV": {"Be": -0.79}, "in_equilibrium_with": ["solid GeAs₂ from the Materials Project"]}, "opposite_growth": {"chemical_potentials_from_elements_at_0_K_eV": {"Be": 0.0}, "in_equilibrium_with": ["elemental Be"], "adds_to_formation_energy_eV": 0.79}, "unpaired_electrons": {"-1": 1, "-2": 0}, "capture_of_a_carrier": {"charge_before": -1, "captures": "electron", "zero_phonon_line_eV": 0.7, "relaxation_energy_eV": 0.19, "mean_phonon_energy_meV": 34, "huang_rhys_factor": 5.5, "classical_barrier_to_nonradiative_capture_eV": 0.35, "emission_peak_if_radiative_eV": 0.52, "emission_width_at_300_K_eV": 0.25}}, "structure": {"cell": {"a": 5.4, "c": 10.849}, "sites": [["Be", "4a", 0, 0, 0], ["Ge", "4b", 0, 0, 0.5], ["As", "8d", 0.2217, 0.25, 0.125]], "relaxed_in": "r²SCAN", "starting_structure": "a calculated one from the Materials Project"}, "ground_state": {"method": "r²SCAN", "program": "our DFT code", "energy_above_hull_meV_per_atom": 0, "magnetic_order": "none"}, "notes_on_the_results": {"notes": ["Aligned by the mean electrostatic potential, HSE06's valence-band top lies 0.19 eV below r²SCAN's, and its conduction-band bottom 0.18 eV above r²SCAN's, whose gap is 0.92 eV with the supercell's settings. Unless it is said below, a deep level stays put while those edges move, so its depth changes by that edge's shift.", "The level (0/−1) isn't given: a further hole may well be held like the one before it, but this method can't show how deeply. It isn't known whether the defect can turn positive.", "At a charge of −2, its 4 nearest As (at first 2.26 Å away) move about 0.15 Å inwards. At a charge of −1, with one unpaired electron and 47% of the atoms' spin on two As, its 4 nearest As (at first 2.26 Å away) move about 0.1 Å inwards.", "At a charge of +2 it or the atoms near it can rearrange, but the best such structure that was found misses being stable by 0.31 eV where it comes nearest: one As atom nearby moves 2.0 Å, into the empty site, and then has 3 As at 2.47 Å.", "At a charge of −1 the defect can capture an electron from the conduction-band bottom, which frees 0.70 eV. The atoms then move, by 1.6 amu^½ Å in mass-weighted distance, and give 0.19 eV to phonons, so the emission peaks at 0.52 eV. Of that relaxation, 0.04 eV is the correction for the cell's size, mostly for the ions' polarisation beyond it. The motion and its forces are only those within the cell. By the forces that set off that motion, the phonons' mean energy is 34 meV, and so the Huang–Rhys factor is 5.5. That makes the band 0.19 eV wide at half its height in the cold, and 0.25 eV at 300 K. The two states' parabolas cross 0.35 eV up, which is the classical barrier to capture without light. Any error in HSE06's gap passes into these energies. Stiff modes rule the phonons' mean energy, so the Huang–Rhys factor is a lower bound. In our tests in GaN, this method's emission peaks were 0.15 to 0.9 eV too low.", "These further numbers aren't settled. By r²SCAN's own states, at +4, +3, +2, +1, 0, −1 and −2, (0/−1) lies 0.10 eV inside the valence band. A carrier in a wide orbital is counted from its band edge there, and moves with it from r²SCAN to HSE06. The energy of so spread a hole depends on the cell. At its one k-point, the perfect crystal's highest filled level lies 0.60 eV below the valence-band top.", "These numbers aren't settled, and are only for information. With the Fermi level at the valence-band top, the formation energy came out at 2.23 eV or less at a charge of 0. A bound isn't a run's energy, but that of the next charge with a weakly bound carrier added.", "With the Fermi level at the valence-band top, the formation energy is 3.82 eV at a charge of +4, 3.04 eV at +3 and 2.38 eV at +1. By these runs those charges are never stable, and in a larger cell the defect may not keep them.", "The remaining notes are on the crystal's structure and ground state.", "At its size, the gap in r²SCAN is typically 20 to 40% too narrow, by our tests, and can be under half the real one."]}, "run_times": {"this_property": ["Our DFT code, r²SCAN single point (8 atoms, 75 k-points): 8 s on 4 vCPUs (AMD EPYC).", "Our DFT code, HSE06 single point with band energies (8 atoms, 5×5×5 k-mesh, bands at 4 k-points): 63 s on 16 vCPUs (AMD EPYC).", "Our DFT code, r²SCAN single point with band energies (8 atoms, 147 k-points, bands at 4 k-points): 8 s on 4 vCPUs (AMD EPYC).", "Our DFT code, r²SCAN DFPT Γ-point phonons, permittivity and Born charges with their ground state (8 atoms, 147 k-points, 8×8×8 k-mesh for the density and further k-points of its own for the field's response): 3.5 min on 4 vCPUs (Intel Xeon 6975P-C).", "pydefect, finite-size charge corrections, 36 runs: 2 to 3 s each on 4 vCPUs, summing to 77 s.", "Its runs, timed or not, include those on the perfect crystal, and any on an element, but not those behind its hull of competing phases."]}}